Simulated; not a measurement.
{"material": "AlN with Li on 12.5% of the cation sites and Hf on 25% of the cation sites, stress-free", "series": ["AlN with 6 Li on cation sites and 12 X on cation sites, in a cell of 48 formula units, stress-free: the element X changes", "AlN with n Li on cation sites and 2n Hf on cation sites, in a cell of 48 formula units, stress-free: the number n changes"], "method": "Plane-wave PAW DFT in our DFT code, with static nuclei, in a neutral periodic cell of 48 formula units, Al30Hf12Li6N48. Structures were searched with the learned potential PET-MAD, which also proposed the steps, and relaxed on r²SCAN+rVV10's forces at the k-point (¼, ¼, ¼). Values in r²SCAN, PBEsol and LDA are each relaxed again in that functional, on its own lattice, and HSE06's are single points on the r²SCAN+rVV10 structures. Energies, gaps and charges are taken on four k-points that include Γ, after a search for lower electronic states, which also tries spin in the main method, and in the others if the gap is narrow. A gap is between the last filled and the first empty level there, a defect's included. The smooth cutoff is centred at 570 eV, or 510 eV in HSE06. The cell's size and c/a are free, and it keeps its hexagonal shape. The cations are in one fixed quasi-random arrangement. Coordinations are Hoppe's effective ones, with their weighted bond lengths. The dopants' and vacancies' sites aren't searched again in the reversed state, so it can differ in energy. Uniform reversal is a climbing elastic band on which the columns of atoms along c are held in step. The atoms are otherwise free. A barrier is its top over the starting state. That top wasn't tested for a second unstable direction, so a lower way may lie beside it. The polarisation is half the charge that a reversal moves along c, by Berry phases. Those phases, and the images' and the reversed state's energies, are at (¼, ¼, ¼). The steepest slope is the field along c at which the band's own path would run downhill throughout. Nothing is relaxed in a field, so it only estimates the intrinsic coercive field. Real films switch by nuclei and moving walls, at lower fields. The free path holds no atoms, and its barrier depends on the cell's size. It was searched with PET-MAD, on which its way between the saddles rests. The other methods have only the saddle that is highest in the main one.", "known_errors": ["The checks against measurements give mean differences, for r²SCAN+rVV10 unless another method is named. Our marks were set beforehand. A value's is in brackets, and changes between compositions or stresses have to be within 50% of their size, with 80% going the right way.", "The polarisation, against the remanent one of AlScN, AlBN, AlYN, AlGdN, GaScN and ZnMgO films: 7% off on 15 values (mark 10%); the changes are 37% off; 6 of 6 go the right way. This met our marks.", "The steepest slope of a uniform reversal's energy against its polarisation, in stress-free cells, against alloy films' coercive fields: 4.0 times as large on 9 values (mark 50%). This missed our marks. In clamped AlScN it's 6 times. Films switch by nuclei and moving walls.", "That slope's relative changes, against those of coercive fields: the changes are 39% off; 12 of 14 go the right way. This met our marks.", "Barriers have no measured values. Other dopants weren't checked, nor the effects of vacancies.", "VASP's r²SCAN+rVV10 differs by 1% on 6 barriers (of 228 meV per formula unit on average).", "In undoped crystals, on 24 barriers (of 409 meV per formula unit on average), the differences from the RPA are 3% for r²SCAN+rVV10, 4% for r²SCAN, 8% for PBEsol, 4% for LDA and 2% for HSE06.", "The free path is searched twice, the second time harder, and the lower sound one is kept. ", "Our DFT code warns that the Berry phases' mesh is coarse, but 2×2×4 k-points changed 7 polarisations by 0.2% at most.", "Another quasi-random arrangement of the dopants changed 12 uniform barriers by 4% on average, and 19 meV per formula unit at most."], "starting_state": {"r²SCAN+rVV10": {"a_A": 3.29, "c_A": 4.883, "c_over_a": 1.484, "mean_u": 0.4051, "least_and_most_buckling_of_a_column_A": [0.14, 0.58], "volume_per_cation_site_A3": 22.9, "by_element": {"Al": {"coordination": 3.9, "bond_A": 1.903, "bader_charge_e": 2.5}, "Li": {"coordination": 3.8, "bond_A": 2.08, "bader_charge_e": 0.88}, "Hf": {"coordination": 4.1, "bond_A": 2.047, "bader_charge_e": 2.32}, "N": {"coordination": 3.8, "bond_A": 1.946, "bader_charge_e": -2.25}}}, "gap_eV": {"r²SCAN+rVV10": 2.05, "HSE06": 2.75}}, "uniform_reversal": {"by the layered hexagonal structure": {"motion": "Each buckled layer flattens, and buckles the other way.", "barrier_meV_per_formula_unit": {"r²SCAN+rVV10": 40.6, "r²SCAN": 47.4, "PBEsol": 21.8, "LDA": 19.3, "HSE06": 38.1}, "polarisation_uC_per_cm2": {"r²SCAN+rVV10": 101.3, "r²SCAN": 103.0, "PBEsol": 96.2, "LDA": 95.3}, "steepest_slope_as_a_field_there_and_back_MV_per_cm": {"r²SCAN+rVV10": [5.5, 7.1], "r²SCAN": [6.3, 8.0], "PBEsol": [3.0, 4.4], "LDA": [3.3, 3.9]}, "reversed_state's_energy_meV_per_formula_unit": {"r²SCAN+rVV10": 1.2, "r²SCAN": 0.0, "PBEsol": 2.5, "LDA": 4.3}, "r²SCAN+rVV10": {"anions'_mean_travel_against_the_cations_A": 0.956, "effective_charge_of_an_anion_over_that_travel_e": -3.03, "images": {"charge_switched_uC_per_cm2": [0.0, 8.8, 19.9, 34.7, 51.7, 71.3, 108.8, 138.8, 158.6, 174.3, 185.6, 194.9, 202.5], "energy_meV_per_formula_unit": [0.0, 3.2, 11.5, 22.5, 31.3, 34.7, 34.8, 40.4, 35.6, 24.3, 13.0, 4.4, 1.2], "largest_force_left_eV_per_A": 0.04}}, "top": {"r²SCAN+rVV10": {"a_A": 3.404, "c_A": 4.419, "c_over_a": 1.298, "mean_u": 0.5378, "least_and_most_buckling_of_a_column_A": [-0.22, -0.07], "volume_per_cation_site_A3": 22.17, "by_element": {"Al": {"coordination": 4.1, "bond_A": 1.941, "bader_charge_e": 2.51}, "Li": {"coordination": 4.2, "bond_A": 2.104, "bader_charge_e": 0.88}, "Hf": {"coordination": 4.5, "bond_A": 2.072, "bader_charge_e": 2.34}, "N": {"coordination": 4.1, "bond_A": 1.984, "bader_charge_e": -2.26}}}, "gap_eV": {"r²SCAN+rVV10": 2.03, "HSE06": 2.75}}}}, "lowest_free_path_found": {"search": "PET-MAD relaxed 10 paths, towards 1 reversed state. The one that was kept, by its r²SCAN+rVV10 top, began as the route by the layered hexagonal structure, taken as a moving front. It has 4 high summits in PET-MAD, of which r²SCAN+rVV10 refined 2.", "barrier_meV_per_formula_unit": {"r²SCAN+rVV10": 35.2, "r²SCAN": 41.2, "PBEsol": 18.5, "LDA": 16.4, "HSE06": 32.3}, "r²SCAN+rVV10": {"barrier_eV_per_cell": 1.69, "barrier_over_the_lowest_uniform_one": 0.87, "columns_at_the_top": {"under a fifth of the way": 0, "on their way": 24, "over four fifths of the way": 0}}, "top": {"r²SCAN+rVV10": {"a_A": 3.392, "c_A": 4.467, "c_over_a": 1.317, "mean_u": 0.5324, "least_and_most_buckling_of_a_column_A": [-0.31, 0.18], "volume_per_cation_site_A3": 22.25, "by_element": {"Al": {"coordination": 4.1, "bond_A": 1.931, "bader_charge_e": 2.51}, "Li": {"coordination": 4.3, "bond_A": 2.115, "bader_charge_e": 0.88}, "Hf": {"coordination": 4.6, "bond_A": 2.079, "bader_charge_e": 2.35}, "N": {"coordination": 4.0, "bond_A": 1.978, "bader_charge_e": -2.26}}}, "gap_eV": {"r²SCAN+rVV10": 2.02, "HSE06": 2.73}}}, "changes": {"from": "AlN, stress-free", "the barrier to uniform reversal by the layered hexagonal structure, in meV per formula unit": {"r²SCAN+rVV10": -185.6, "r²SCAN": -187.4, "PBEsol": -172.7, "LDA": -174.8, "HSE06": -185.5, "methods_agree_on_the_sign": "yes"}, "the barrier on the lowest free path found, in meV per formula unit": {"r²SCAN+rVV10": -59.8, "r²SCAN": -50.2, "PBEsol": -74.0, "LDA": -79.6, "HSE06": -59.7, "methods_agree_on_the_sign": "yes"}, "the polarisation that reverses by the layered hexagonal structure, in μC/cm²": {"r²SCAN+rVV10": -33.7, "r²SCAN": -31.7, "PBEsol": -37.6, "LDA": -40.7, "methods_agree_on_the_sign": "yes"}}, "r²SCAN+rVV10_structure_at_the_top_by_the_layered_hexagonal_structure": {"cell_A": [[10.211, 0.0, 0.0], [0.0, 11.791, 0.0], [0.0, 0.0, 8.839]], "fractional_positions": {"Al": "0.0004 0.0092 0.9865; 0.1596 0.2472 0.9423; 0.9948 0.0113 0.4437; 0.1565 0.2429 0.4850; 0.9947 0.1615 0.7221; 0.1580 0.4103 0.7017; 0.0065 0.6750 0.2483; 0.1570 0.9145 0.2374; 0.9912 0.5034 0.4674; 0.9985 0.6789 0.6856; 0.1475 0.9131 0.6969; 0.3273 0.1681 0.2326; 0.4998 0.4149 0.2155; 0.5034 0.2493 0.4614; 0.3327 0.5031 0.9532; 0.5010 0.7398 0.9644; 0.4998 0.9159 0.2158; 0.5075 0.9121 0.7193; 0.8378 0.2464 0.9604; 0.6702 0.1638 0.2352; 0.6714 0.9998 0.4607; 0.8375 0.2427 0.4691; 0.6731 0.1640 0.7003; 0.8299 0.4139 0.7034; 0.6660 0.5040 0.9806; 0.8396 0.9171 0.2326; 0.6699 0.5045 0.4518; 0.8290 0.7466 0.4495; 0.6763 0.6702 0.7231; 0.8426 0.9164 0.7010", "Li": "0.0005 0.1657 0.2075; 0.1700 0.7520 0.4661; 0.3312 0.1785 0.7088; 0.3363 0.6712 0.2191; 0.3289 0.6831 0.7158; 0.6615 0.6681 0.2126", "Hf": "0.1686 0.4056 0.2260; 0.9985 0.4953 0.9573; 0.1738 0.7490 0.9803; 0.3256 0.0024 0.9591; 0.4995 0.2472 0.9776; 0.3331 0.0074 0.4796; 0.5122 0.4155 0.7218; 0.3323 0.5051 0.4788; 0.5064 0.7485 0.4609; 0.6733 0.9997 0.9735; 0.8282 0.4081 0.2280; 0.8332 0.7484 0.9873", "N": "0.9967 0.9968 0.2287; 0.1694 0.2405 0.2525; 0.9925 0.1638 0.5021; 0.1483 0.4163 0.4836; 0.9951 0.9989 0.7470; 0.1510 0.2541 0.7217; 0.9984 0.1720 0.9638; 0.1739 0.4103 0.9820; 0.9973 0.5068 0.2403; 0.1567 0.7580 0.2223; 0.9838 0.6607 0.4753; 0.1522 0.9340 0.4773; 0.9949 0.5001 0.7246; 0.1424 0.7606 0.7402; 0.0007 0.6586 0.9998; 0.1578 0.9264 0.9988; 0.3391 0.0022 0.2377; 0.5029 0.2482 0.2342; 0.3373 0.1809 0.4753; 0.5178 0.4125 0.4858; 0.3301 0.9820 0.7296; 0.5191 0.2442 0.7399; 0.3184 0.1748 0.9977; 0.4993 0.4225 0.9847; 0.3418 0.4830 0.2411; 0.5055 0.7633 0.2329; 0.3379 0.6677 0.4899; 0.5137 0.9261 0.4940; 0.3243 0.4785 0.7293; 0.5234 0.7579 0.7413; 0.3433 0.6574 0.9772; 0.4997 0.9109 0.9834; 0.6655 0.0001 0.2369; 0.8257 0.2408 0.2449; 0.6661 0.1639 0.4784; 0.8298 0.4146 0.4823; 0.6761 0.0027 0.7332; 0.8266 0.2516 0.7288; 0.6793 0.1705 0.9990; 0.8244 0.4082 0.9852; 0.6562 0.4919 0.2296; 0.8424 0.7562 0.2345; 0.6800 0.6573 0.4967; 0.8326 0.9178 0.4766; 0.6831 0.5048 0.7467; 0.8385 0.7555 0.7360; 0.6640 0.6605 0.9744; 0.8437 0.9222 0.9977"}}, "run_times": ["one route's r²SCAN+rVV10 relaxations and elastic bands in our DFT code, with starts and steps from PET-MAD (96 atoms): 777 s on 8 vCPUs (AMD EPYC 9755).", "a search for paths with PET-MAD, and its r²SCAN+rVV10 saddles in our DFT code, 2 runs (96 atoms): 2,594 to 7,442 s each on 16 vCPUs (AMD EPYC 9755).", "r²SCAN+rVV10 single points in our DFT code, with a search for lower electronic states and Bader charges (96 atoms): 852 s on 8 vCPUs (AMD EPYC 9755).", "the phases, bands and saddle relaxed again in r²SCAN, in our DFT code, with steps from PET-MAD (96 atoms): 723 s on 8 vCPUs (AMD EPYC 9755).", "r²SCAN single points in our DFT code, with a search for lower electronic states (96 atoms): 494 s on 8 vCPUs (AMD EPYC 9755).", "the phases, bands and saddle relaxed again in PBEsol, in our DFT code, with steps from PET-MAD (96 atoms): 607 s on 8 vCPUs (AMD EPYC 9755).", "PBEsol single points in our DFT code, with a search for lower electronic states (96 atoms): 132 s on 8 vCPUs (AMD EPYC 9755).", "the phases, bands and saddle relaxed again in LDA, in our DFT code, with steps from PET-MAD (96 atoms): 743 s on 8 vCPUs (AMD EPYC 9755).", "LDA single points in our DFT code, with a search for lower electronic states (96 atoms): 130 s on 8 vCPUs (AMD EPYC 9755).", "HSE06 single points in our DFT code, with a search for lower electronic states (96 atoms): 76 s on one H100.", "r²SCAN+rVV10 single points in our DFT code, with a search for lower electronic states and Berry phases (96 atoms): 614 s on 8 vCPUs (AMD EPYC 9755).", "r²SCAN single points in our DFT code, with a search for lower electronic states and Berry phases (96 atoms): 688 s on 8 vCPUs (AMD EPYC 9755).", "PBEsol single points in our DFT code, with a search for lower electronic states and Berry phases (96 atoms): 152 s on 8 vCPUs (AMD EPYC 9755).", "LDA single points in our DFT code, with a search for lower electronic states and Berry phases (96 atoms): 165 s on 8 vCPUs (AMD EPYC 9755)."]}